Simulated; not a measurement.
{"formula": "W2NiIr", "space_group": "Pmmm", "property": "optical response and colour of a metal", "method": {"name": "r²SCAN", "program": "dft", "known_error": "In our tests on 21 metals, its reflectance near 633 nm missed the measured one by 4 percentage points in the median, but by 19 to 28 in copper, TiN and AuAl₂, and in an earlier test by 38 in VN."}, "notes": ["The spectrum is that of independent particles, without local fields or spin–orbit coupling. The free electrons' damping isn't calculated, but taken as 0.1 eV. The transitions between bands are smeared by 0.1 eV, and their lifetimes, which would smooth peaks and dips, are left out.", "A reflectance is a flat surface's at normal incidence, and the colour is that of its mirror reflection in daylight. They and ε are means over polarisations. The film is free-standing and has that mean ε, and the sunlight is AM1.5G. The sphere is far smaller than the wavelength, and a value for a range is a mean over photon energy.", "The lowest plasmon is taken as the first energy at which ε₁ rises through zero with an ε₂ under 2, or under 5 if that zero is sharp. The strongest peak of energy loss can lie far higher. Over 8 eV ε₁ often grazes zero, so the plasmon can be many eV wide, and another zero could have counted. Its energy hasn't been tested against measurement."], "structure": {"cell": {"a": 2.72, "b": 3.876, "c": 5.339}, "sites": [["W", "2q", 0, 0, 0.2448], ["Ni", "1f", 0.5, 0.5, 0], ["Ir", "1h", 0.5, 0.5, 0.5]], "relaxed_in": "r²SCAN", "starting_structure": "a calculated one from the Alexandria database"}, "values": {"unscreened_plasma_energy_of_free_electrons_eV": 5.52, "least_unscreened_plasma_energy_over_polarisations_eV": 4.94, "polarisation_of_plasmon_and_onset": "along a", "lowest_plasmon_eV": 15.29, "interband_onset_eV": null, "reflectance_percent": {"450 nm": 57, "550 nm": 61, "633 nm": 62, "650 nm": 62}, "permittivity_at_633_nm": {"ε1": 0.49, "ε2": 35}, "interband_ε2": {"0.5 eV": 85, "0.75 eV": 55, "1 eV": 38, "1.25 eV": 42, "1.5 eV": 37, "2 eV": 34, "3 eV": 23, "5 eV": 14}, "colour_CIELAB": {"L*": 82, "a*": 0, "b*": 3, "C*": 3}, "sunlight_absorbed_by_an_opaque_piece_percent": 36, "daylight_through_a_10_nm_film_percent": 13, "width_of_hyperbolic_range_eV": 0.0, "absorption_of_a_small_sphere_in_water_um2_per_um3": {"400 to 700 nm": 9.6, "700 to 1350 nm": 3.5}, "mean_interband_ε2_from_800_to_2500_nm": 49}, "ground_state": {"method": "r²SCAN", "program": "dft", "energy_above_hull_meV_per_atom": 92, "magnetic_order": "none"}, "notes_on_the_results": {"notes": ["The free electrons' plasma energy is 5.52 eV (6.5 along a, 5.0 along b and 4.9 along c). The plasmon is given for light polarised along a, where the crystal conducts best. That polarisation's ε₁ first rises through zero at 1.09 eV, but with an ε₂ of 43 that is too damped to count as a plasmon. The lowest zero that is sharp, or has little loss, is the plasmon at 15.29 eV.", "For light polarised along a, the ε₂ of the transitions between bands is already over 1 at 0.3 eV, the lowest energy that is looked at, so no onset is given. A clear window, in which it stays under 1 just above the plasmon, is looked for only where the plasmon lies under 5 eV.", "At 633 nm, by axis, ε is −4.5 + 33i along a, 7.5 + 33i along b and −1.6 + 38i along c. Depending on the polarisation, it reflects 64% along a, 58% along b and 64% along c, a contrast of 6 points.", "The absorption of a small sphere of it in water has no strong, clear peak between 0.5 and 5 eV, but rises to 37 μm² per μm³ by 5 eV. The sphere's plasmon needs ε₁ near −3.5 and a small ε₂.", "From 0.91 eV to 2.60 eV, ε₁ is negative for one polarisation and positive for another, and that is the widest of several such stretches. But to count as hyperbolic it has to be larger in size than ε₂ in both, and no such range is 0.05 eV wide. Within that stretch it comes nearest at 1.06 eV, where ε is −2.2 + 42i along a, 9.5 + 33i along b and −14 + 49i along c."]}, "run_times": {"this_property": ["r²SCAN single point with independent-particle optics (4 atoms, 1,056 k-points, 528-point k-mesh for the optics, 72 bands, k·p interpolation between the k-points): 48 s on 4 vCPUs (AMD EPYC)."]}}